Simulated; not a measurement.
{"formula": "Cu3Au3Al2", "space_group": "Pmmm", "property": "relaxed structure and formation energy", "method": {"name": "r²SCAN", "program": "our DFT code", "known_error": "On alloys and other crystals with few anions or none in our tests, it missed measured formation enthalpies by 0.05 eV per atom and volumes by 1.5% on average. Its competing phases and elements may have used any of our builds. Put on one zero, their energies agreed within 0.13 meV per atom in nine of ten, but about one magnetic run in fifty ended in another state."}, "notes": ["A learned potential took the relaxation's first steps, and DFT finished it. No distortion of lower symmetry was looked for, except any that an order of spins or orbitals brings, so the crystal may be unstable against one.", "The values with spin–orbit coupling rest on a further run, with no atom moved. All the others leave it out. In our tests on six compounds, our DFT code and VASP differed by 0.01 eV per atom on average in the coupling's effect on the formation energy.", "The hull is built from a list of measured and predicted phases of these elements, in the same method. Most of those were relaxed by a learned potential and then loosely by DFT, which in a few left the potential's cell as it was.", "In our tests the cohesive energies of 22 transition metals missed by 0.4 eV per atom on average, and a compound carries its elements' errors in proportion.", "The states at the Fermi level are averaged over about 0.1 eV.", "A label such as Cu1 counts that element's sites, in the structure's order.", "The formation energy is relative to fcc Cu, fcc Au and fcc Al.", "Our list of phases has no other structure of this formula, so none was compared."], "structure": {"cell": {"a": 4.074, "b": 4.088, "c": 6.957}, "sites": [["Cu", "1a", 0, 0, 0], ["Cu", "2s", 0.5, 0, 0.2387], ["Au", "1c", 0, 0, 0.5], ["Au", "1f", 0.5, 0.5, 0], ["Au", "1h", 0.5, 0.5, 0.5], ["Al", "2r", 0, 0.5, 0.2412]], "relaxed_in": "r²SCAN", "before_relaxation": {"source": "a calculated one from the Alexandria database", "space_group": "Pmmm", "cell": {"a": 3.926, "b": 4.028, "c": 7.581}, "sites": [["Cu", "1a", 0, 0, 0], ["Cu", "2s", 0.5, 0, 0.2386], ["Au", "1c", 0, 0, 0.5], ["Au", "1f", 0.5, 0.5, 0], ["Au", "1h", 0.5, 0.5, 0.5], ["Al", "2r", 0, 0.5, 0.2422]]}}, "values": {"formation_energy_eV_per_atom": -0.214, "energy_above_hull_meV_per_atom": 38, "cohesive_energy_eV_per_atom": 3.86, "band_gap_eV": 0.0, "states_at_fermi_level_per_eV_per_atom": 0.27, "unenhanced_sommerfeld_coefficient_mJ_per_K2_per_mol_of_atoms": 0.63, "density_g_per_cm3": 11.98, "volume_Å3_per_atom": 14.48, "magnetic_order": "none", "formation_energy_with_spin_orbit_eV_per_atom": -0.232, "band_gap_with_spin_orbit_eV": 0.0, "states_at_fermi_level_with_spin_orbit_per_eV_per_atom": 0.28, "dimensions_of_bonding": 3, "is_polar": false, "nearest_neighbours_Å": {"Cu–Au": 2.63, "Cu–Cu": 2.63, "Au–Al": 2.64}, "neighbours": {"Cu1": "4 Cu at 2.63 Å, 4 Al at 2.64 Å and 4 Au at 2.89 Å [cuboctahedron]", "Cu2": "2 Cu at 2.63 Å, 6 Au (2 at 2.63, 2 at 2.73 and 2 at 2.74 Å) and 4 Al at 2.89 Å [cuboctahedron]", "Au1": "4 Al at 2.72 Å, 4 Cu at 2.73 Å and 4 Au at 2.89 Å [cuboctahedron]", "Au2": "8 Cu (4 at 2.63 and 4 at 2.89 Å) and 4 Al at 2.64 Å [cuboctahedron]", "Au3": "4 Al at 2.72 Å, 4 Cu at 2.74 Å and 4 Au at 2.89 Å [cuboctahedron]", "Al": "6 Au (2 at 2.64 and 4 at 2.72 Å) and 6 Cu (2 at 2.64 and 4 at 2.89 Å) [cuboctahedron]"}, "shortest_distances_of_other_pairs_Å": {"Al–Al": 3.36}, "lowest_mixture_of_other_formulas": [{"formula": "Cu2AuAl", "space_group": "Pmmn", "share_of_atoms": 0.591, "formation_energy_eV_per_atom": -0.245, "structure_is_by_analogy": true}, {"formula": "CuAu4Al2", "space_group": "R-3m", "share_of_atoms": 0.318, "formation_energy_eV_per_atom": -0.293, "structure_is_from": "Alexandria"}, {"formula": "Cu3Au4Al", "space_group": "I4/mmm", "share_of_atoms": 0.091, "formation_energy_eV_per_atom": -0.16, "structure_is_from": "Alexandria"}], "energy_above_that_mixture_meV_per_atom": 38}, "notes_on_the_results": {"notes": ["No lower state came from starting with parallel spins."]}, "run_times": {"relaxation_and_ground_state": ["The learned potential PET-MAD, first guess at the structure, which DFT may not use (8 atoms): 13 s on 4 vCPUs (AMD EPYC).", "Our DFT code, r²SCAN single point, 5 runs (8 atoms): from 8 s (72 k-points, spin-polarised) to 22 s (720 k-points) on 4 vCPUs (AMD EPYC), summing to 71 s.", "Our DFT code, r²SCAN relaxation, 2 runs (8 atoms): 13 s (336 k-points, 11 steps) and 14 s (720 k-points, 5 steps) on 16 vCPUs (AMD EPYC).", "Our DFT code, r²SCAN single point with band energies (8 atoms, 392 k-points, bands at 304 k-points): 9 s on 16 vCPUs (AMD EPYC).", "Our DFT code, r²SCAN single point with density of states (8 atoms, 245 k-points, 1,960-point k-mesh for the density of states): 8 s on 16 vCPUs (AMD EPYC).", "Our DFT code, r²SCAN+SOC single point with density of states (8 atoms, 245 k-points, 1,960-point k-mesh for the density of states): 32 s on 16 vCPUs (AMD EPYC).", "Together these used 26 vCPU-minutes."]}}